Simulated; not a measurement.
{"formula": "Zn8TeSe7", "space_group": "F-43m", "property": "point defect", "of": {"defect": "Se on Te's site"}, "method": {"name": "r²SCAN supercell at one k-point, searched from several starting structures in PBEsol, corrected for its size, and set against HSE06's band edges, with the energies of the states that are stable or nearly so from a larger supercell of 128 atoms", "program": "VASP 6.6.1, with our DFT code for the band edges and the permittivity, and pydefect 0.10.1 for the correction", "known_error": "This sort of defect wasn't checked systematically, but donors' levels deeper than 0.1 eV were 0.4 eV from measured ones on average, and anion vacancies' 0.6 eV; formation energies were 0.5 eV off for Schottky and Frenkel pairs, nearly all in halides, and a like calculation of neutral oxygen vacancies was 0.8 eV off; those tests had no larger supercell."}, "notes": ["An electron that might trap itself beside it wasn't sought. Only the nearest neighbours are listed, so longer bonds may be left out.", "The remaining notes are on the crystal's structure and ground state.", "The gap in r²SCAN is typically 20 to 30% too narrow, by our tests.", "With spin–orbit coupling a gap in r²SCAN is usually too narrow, so it needn't be nearer the real one than the gap without."], "caution": "Some of these results are doubtful; see the notes after them.", "values": {"host_band_gap_eV": 2.12, "stable_charges": [0], "transition_levels": [], "formation_energy_with_fermi_level_at_valence_band_top_eV": {"0": -0.25}, "formation_energy_with_fermi_level_in_mid_gap_eV": -0.25, "growth_for_these_energies": {"favours_the_defect": "most", "chemical_potentials_from_elements_at_0_K_eV": {"Se": -0.56, "Te": 0.0}, "in_equilibrium_with": ["the phases into which the crystal would decompose, in its place", "solid ZnSe from the Materials Project"]}}, "structure": {"cell": {"a": 11.449}, "sites": [["Zn", "16e", 0.1299, 0.1299, 0.1299], ["Zn", "16e", 0.6247, 0.6247, 0.6247], ["Te", "4a", 0, 0, 0], ["Se", "4b", 0.5, 0.5, 0.5], ["Se", "24g", 0.5005, 0.25, 0.25]], "relaxed_in": "r²SCAN", "starting_structure": "an ordered model of a disordered alloy, made by putting other elements into a structure from the Materials Project or the Crystallography Open Database and relaxing it with the learned potential PET-OMat"}, "ground_state": {"method": "r²SCAN", "program": "our DFT code", "energy_above_hull_meV_per_atom": 13, "magnetic_order": "none"}, "notes_on_the_results": {"notes": ["Its formation energy is below zero at every Fermi level, so either the crystal takes up this defect in bulk, or a competing phase that would limit it isn't listed.", "Charges from +2 to −2 were calculated, in a supercell of 64 atoms whose images lie 11.4 Å apart. There, at one mean-value k-point, away from Γ, VASP relaxed 15 defect structures with PBEsol, and then, with r²SCAN, the best at each charge that the defect held. A relaxation stops, often at its first step in the second functional, once it is predicted to gain under 4 meV more in the first or 8 meV in the second, and that gain is counted. One that runs out of steps may have up to 50 meV left. The size correction (after Kumagai and Oba) uses a static permittivity of 9.7.", "Aligned by the mean electrostatic potential, HSE06's valence-band top lies 0.31 eV below r²SCAN's, and its conduction-band bottom 0.22 eV above r²SCAN's, whose gap is 1.60 eV with the supercell's settings. These values leave out spin–orbit coupling, which narrows the ground state's gap by 0.16 eV. Unless it is said below, a deep level stays put while those edges move, so its depth changes by that edge's shift.", "With r²SCAN, VASP also relaxed the states that are stable or nearly so in a larger supercell, of 128 atoms whose images lie 16.2 Å apart, and corrected them likewise. That changed their energies by 0.00 eV at 0. The results include those changes, while the structures and any other state's energy are the first cell's. Counting from the valence-band top, the first cell alone gave no level in the gap.", "The defect is neutral at every Fermi level, with no level in the gap.", "At a charge of 0, it has 4 Zn at 2.44 Å, where Te had 4 Zn at 2.58 Å.", "These energies put the crystal 13 meV per atom above its competing phases of other formulas, which is within the functional's error, so it is taken as level with them, which narrows the chemical potentials' range or fixes them.", "With the Fermi level at the valence-band top, the formation energy is 1.17 eV at a charge of +2. By these runs that charge is never stable, and in a larger cell the defect may not keep it."]}, "run_times": {"this_property": ["Our DFT code, r²SCAN single point (16 atoms, 3×3×3 k-mesh): 9 s on 4 vCPUs (Intel Xeon 6975P-C).", "Our DFT code, HSE06 single point with band energies (16 atoms, 3×3×3 k-mesh, bands at 1 k-point): 46 s on 16 vCPUs (AMD EPYC).", "Our DFT code, r²SCAN single point with band energies (16 atoms, 4×4×4 k-mesh, bands at 4 k-points): 11 s on 4 vCPUs (AMD EPYC).", "Our DFT code, r²SCAN DFPT Γ-point phonons, permittivity and Born charges with their ground state (16 atoms, 4×4×4 k-mesh, 4×4×4 k-mesh for the density and further k-points of its own for the field's response): 81 s on 16 vCPUs (AMD EPYC).", "pydefect, finite-size charge corrections, 15 runs: 2 to 3 s each on 4 vCPUs (AMD EPYC), summing to 37 s.", "Its runs, timed or not, include those on the perfect crystal, and any on an element, but not those behind its hull of competing phases."]}}